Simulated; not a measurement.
{"formula": "Li3BiO3", "space_group": "P-1", "property": "Bader charges", "method": {"name": "r²SCAN, with Bader's analysis of the density", "program": "our DFT code", "known_error": "In our tests on over 100 crystals, our DFT code's and VASP's mean charges of an element differed by 0.01 e in the median, and by about 0.3 e at most, in perchlorates, where our DFT code's match a calculation with all the electrons."}, "notes": ["A Bader charge is not an oxidation state: in a salt it's usually smaller, and in an alloy it also counts how the atoms share the space.", "Our own script averages the atoms' charges, and gives any maximum of the density on a bond between two like atoms of a non-metal or metalloid to those atoms.", "The values leave out spin–orbit coupling."], "structure": {"cell": {"a": 8.982, "b": 9.23, "c": 9.681, "alpha": 65.66, "beta": 72.61, "gamma": 88.91}, "sites": [["Li", "2i", 0.0024, 0.3725, 0.1106], ["Li", "2i", 0.0236, 0.7805, 0.445], ["Li", "2i", 0.0237, 0.2232, 0.9468], ["Li", "2i", 0.0786, 0.9234, 0.6256], ["Li", "2i", 0.1511, 0.6081, 0.6553], ["Li", "2i", 0.1783, 0.9693, 0.1585], ["Li", "2i", 0.1571, 0.0623, 0.7887], ["Li", "2i", 0.186, 0.3527, 0.5942], ["Li", "2i", 0.3424, 0.8816, 0.3595], ["Li", "2i", 0.3994, 0.5868, 0.4972], ["Li", "2i", 0.4205, 0.0132, 0.9134], ["Li", "2i", 0.421, 0.1717, 0.566], ["Bi", "2i", 0.2194, 0.6443, 0.2276], ["Bi", "2i", 0.2491, 0.2101, 0.3063], ["Bi", "2i", 0.3393, 0.759, 0.7974], ["Bi", "2i", 0.343, 0.3429, 0.8598], ["O", "2i", 0.0341, 0.2955, 0.3177], ["O", "2i", 0.0273, 0.7744, 0.2357], ["O", "2i", 0.1182, 0.836, 0.8398], ["O", "2i", 0.1298, 0.448, 0.8828], ["O", "2i", 0.1486, 0.9852, 0.3625], ["O", "2i", 0.1972, 0.5826, 0.4618], ["O", "2i", 0.2117, 0.1636, 0.542], ["O", "2i", 0.2195, 0.1207, 0.9466], ["O", "2i", 0.3595, 0.7464, 0.5828], ["O", "2i", 0.3758, 0.852, 0.142], ["O", "2i", 0.3864, 0.3639, 0.632], ["O", "2i", 0.4606, 0.9798, 0.7237]], "relaxed_in": "r²SCAN", "starting_structure": "a measured one from the Crystallography Open Database"}, "values": {"mean_charges_e": {"Li": 0.89, "Bi": 1.63, "O": -1.43}, "mean_basin_volumes_Å3": {"Li": 3.1, "Bi": 25.0, "O": 17.5}}, "ground_state": {"method": "r²SCAN", "program": "our DFT code", "energy_above_hull_meV_per_atom": 0, "magnetic_order": "none"}, "notes_on_the_results": {"notes": ["The remaining notes are on the crystal's structure and ground state.", "Without spin–orbit coupling, a wide gap in r²SCAN of an oxide of Bi is typically within about 10% of the measured edge of absorption."]}, "run_times": {"this_property": ["Our DFT code, r²SCAN single point with Bader charges (56 atoms, 64 k-points): 41 s on 16 vCPUs (AMD EPYC)."]}}